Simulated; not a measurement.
{"formula": "MgZnS2", "space_group": "Pna2_1", "property": "effective masses", "method": {"name": "r²SCAN without spin–orbit coupling or phonons, as the bare bands' conductivity masses, averaged over each edge's carriers at 300 K", "program": "The DFT code and BoltzTraP2 26.3.1", "known_error": "In our tests against HSE06 with spin–orbit coupling, r²SCAN's mean masses were 8% off for the electrons of 12 semiconductors and 13% off for the holes of nine, which were mostly too light."}, "notes": ["A carrier's mass is the harmonic mean over directions.", "The distance to the next band is the least at one k-point, among the states within 0.1 eV of the edge.", "The remaining notes are on the crystal's structure and ground state.", "The gap in r²SCAN is typically 20 to 30% too narrow, by our tests."], "structure": {"cell": {"a": 6.774, "b": 7.842, "c": 6.363}, "sites": [["Mg", "4a", 0.0871, 0.1236, 0], ["Zn", "4a", 0.0802, 0.6258, 0.0021], ["S", "4a", 0.0743, 0.6183, 0.3703], ["S", "4a", 0.091, 0.1321, 0.3857]], "relaxed_in": "r²SCAN", "starting_structure": "a calculated one from the Alexandria database"}, "values": {"electron_mass_mₑ": 0.26, "electron_masses_by_direction_mₑ": {"along c": 0.24, "along b": 0.26, "along a": 0.27}, "electron_density_of_states_mass_mₑ": 0.25, "effective_density_of_conduction_states_at_300_K_per_cm3": 3.1e+18, "conduction_bottom_at": "Γ", "distance_to_the_next_conduction_band_eV": 0.86, "hole_mass_mₑ": 1.6, "hole_masses_by_direction_mₑ": {"along c": 1.4, "along a": 1.7, "along b": 1.8}, "hole_density_of_states_mass_mₑ": 3.1, "effective_density_of_valence_states_at_300_K_per_cm3": 1.3e+20, "valence_top_at": "Γ", "distance_to_the_next_valence_band_eV": 0.0}, "ground_state": {"method": "r²SCAN", "program": "dft", "energy_above_hull_meV_per_atom": 23, "magnetic_order": "none"}, "notes_on_the_results": {"notes": ["Three bands meet at the valence top."]}, "run_times": {"this_property": ["r²SCAN single point with band energies, 6 runs (16 atoms, 36 k-points): from 10 s (bands at 39 k-points) to 31 s (bands at 320 k-points) on 16 vCPUs (AMD EPYC), summing to 2.0 min.", "BoltzTraP2, band interpolation and Boltzmann transport (16 atoms, 5 bands, 516 irreducible k-points): 11 s on 4 vCPUs (Intel Xeon).", "Together these used 33 vCPU-minutes."]}}